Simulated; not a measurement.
{"step": "CHCHCHCCCHO* + O* → CCHCHCCCHO* + OH*", "face": "Ir(211)", "about": "Part of a network of reactions for the thermal atomic layer deposition of Ir on itself. The slab was cut from the crystal at rev-vdW-DF2's lattice (a = 3.859 Å), and is 8.5 Å thick, with its lowest 50% of atoms held. It has (111) terraces three atoms wide, between (100) steps. In rev-vdW-DF2's tests of this slab with Cl, CO and an adatom, a finer k-mesh than the energies' moved an energy of adsorption by up to 0.008 eV (0.4%), a wider cell (where the site was the same) by 0.009 eV (0.5%), and more held layers by 0.02 eV (1.2%), where the percentages are of those energies' mean size.", "method": "Plane-wave PAW DFT in our DFT code. rev-vdW-DF2 made the structures and vibrations, from starts that learned potentials proposed, and r²SCAN+rVV10, optB88-vdW and RPBE are single points on those structures. optB88-vdW is close kin to rev-vdW-DF2, so their agreement shows little, and RPBE has no dispersion, so it binds large fragments too weakly. A star marks what is adsorbed. Each fragment is alone in its cell on a clean face, where a film that grows is crowded and rough. Energies are electronic, with no zero-point energy unless they say so. The slab is Ir72, with its lowest 36 atoms held, in a cell of 1.09 nm² by 25 Å, with a dipole correction. Its k-mesh is 2×2 shifted for structures and 3×3 shifted for energies, which are extrapolated from a Gaussian smearing of 0.2 eV. Each energy had a search for lower electronic states. rev-vdW-DF2's also tested for a magnet, and the other methods have spin only where it found one. Wavenumbers are with the slab held still, so by the reduced mass the stretch of a bond to one of its atoms is too low, by up to about half where that atom is much the lighter. Reactants and products are each at their lowest found, and apart, from runs that aren't among those timed here. Atoms count as bonded within 1.22 times the sum of their covalent radii plus 0.1 Å, and hollows of different stacking aren't told apart.", "search": "The learned potential PET-MAD began 18 scans and 40 guesses with the bonds half made, and refined the lowest, which it also tried at 24 other places. Another learned potential climbed from 32 copies of the lowest tops. DFT tried 2 of the lowest paths, and a lower one may exist. Moves between sites and conformers are taken to be faster than the step. One calculator jumped between all these structures, which is the likely cause of any warning on its trajectory's energy.", "known_errors": ["Against 15 barriers of small molecules on Ru, Rh, Ir and NiAl, derived from measurements (three are those of functionals that match molecular beams, one of them RPBE), the mean absolute error was 0.41 eV (46% of the mean size) in rev-vdW-DF2, 0.50 (55%) in r²SCAN+rVV10, 0.35 (39%) in optB88-vdW and 0.16 (18%) in RPBE. On average rev-vdW-DF2 put the 7 from the gas 0.56 eV (77%) too low, the 5 splittings on the surface 0.29 eV (31%) too low and the 3 recombinations 0.28 eV (22%) too high. In rev-vdW-DF2, 29 differences between them of over 0.2 eV (0.87 on average) were 58% off, and 86% had the right sign. So rev-vdW-DF2 missed our pass mark (0.2 eV and 25%, with differences under 50% off and 85% right in sign). RPBE met it. Trends between faces are barely tested. No measured case had a halogen, a precursor or a large ligand, or was on Mo or a silicide.", "A random 162 steps were searched again on PET-MAD alone, about three times as hard and from another seed. In rev-vdW-DF2 its top was over 0.1 eV lower (about 14% of a typical barrier) in 24, and that much higher in 11. Only 10 of the lower ones were converged saddles that lead to the products, and those were at most 0.5 eV lower.", "As a test of the program alone, VASP made r²SCAN+rVV10 single points on the same structures for 1099 steps of smaller fragments without spin. Its barriers differed from our DFT code's by a mean 0.004 eV (0.6% of their mean size), and by at most 0.03."], "outcome": "The top is a saddle that was converged on DFT's forces, with a negative curvature along its mode. DFT relaxations from its two sides gave the structures before and after it. Those could stop at 0.05 eV/Å, so either may be a shelf and no true minimum.", "top_above_the_reactants_eV": {"rev-vdW-DF2": 1.74, "r²SCAN+rVV10": 1.68, "optB88-vdW": 1.88, "RPBE": 2.32, "range": "0.64 eV, 34% of their mean size (0.20 eV without RPBE)"}, "reaction_energy_eV": {"rev-vdW-DF2": -0.06, "r²SCAN+rVV10": -0.18, "optB88-vdW": 0.08, "RPBE": 0.35, "range": "0.53 eV, 316% of their mean size (0.26 eV without RPBE)", "signs": "differ"}, "rates": {"about": "By transition-state theory, at kT/h over the highest in free energy of the top and the two sides, with no tunnelling, diffusion or count of equivalent paths. Where two fragments meet, a constant is per site, and is to be multiplied by both coverages. The adsorbate's atoms vibrate harmonically on a rigid slab, with imaginary modes and those under 50 cm⁻¹ raised to that, which understates the entropy of what is loosely bound.", "°C": [200, 300, 400], "forward": {"rev-vdW-DF2_zero_point_change_to_the_top_eV": -0.16, "rev-vdW-DF2_prefactor_over_the_top_at_300_°C_per_s": "4.8e+12", "log10_rate_constant_per_s": {"rev-vdW-DF2": [-4.2, -1.2, 0.9], "r²SCAN+rVV10": [-3.6, -0.8, 1.3], "optB88-vdW": [-5.8, -2.5, -0.2], "RPBE": [-10.5, -6.4, -3.5], "range": [6.9, 5.6, 4.8], "range_without_RPBE": [2.2, 1.7, 1.5]}}, "backward": {"rev-vdW-DF2_zero_point_change_to_the_top_eV": -0.13, "rev-vdW-DF2_prefactor_over_the_top_at_300_°C_per_s": "4.0e+12", "log10_rate_constant_per_s": {"rev-vdW-DF2": [-5.2, -2.1, 0.1], "r²SCAN+rVV10": [-5.9, -2.7, -0.4], "optB88-vdW": [-5.2, -2.1, 0.1], "RPBE": [-7.1, -3.6, -1.2], "range": [1.9, 1.5, 1.3], "range_without_RPBE": [0.7, 0.6, 0.5]}}}, "in_rev-vdW-DF2": {"apart": {"CHCHCHCCCHO*": "C to 2 Ir (×3); C to 1 Ir (×2); O to 1 Ir", "O*": "O to 2 Ir", "CCHCHCCCHO*": "C to 3 Ir; C to 1 Ir (×2); C to 2 Ir (×2); O to 1 Ir", "OH*": "O to 2 Ir"}, "along_the_path": {"before": {"eV_against_the_top_on_the_structures_mesh": -0.66, "parting_C1–H2_Å": 1.1, "forming_H2–O12_Å": 2.11, "bonded": "C to 2 Ir (×3); C to 1 Ir (×2); O to 1 Ir; O to 2 Ir"}, "top": {"eV_against_the_top_on_the_structures_mesh": 0.0, "parting_C1–H2_Å": 1.42, "forming_H2–O12_Å": 1.18, "bonded": "C to 2 Ir (×3); C to 1 Ir (×2); O to 1 Ir; O to 2 Ir"}, "after": {"eV_against_the_top_on_the_structures_mesh": -0.24, "parting_C1–H2_Å": 2.21, "forming_H2–O12_Å": 0.99, "bonded": "C to 2 Ir (×3); C to 1 Ir (×2); O to 1 Ir; O to 2 Ir"}}, "at_the_top": {"bonds_to_the_slab_Å": {"C1–Ir(s)": [2.01, 2.05], "C3–Ir(s)": [2.36], "C5–Ir(s)": [2.21], "C7–Ir(s)": [2.03, 2.21], "C8–Ir(s)": [2.13, 2.16], "O11–Ir(s)": [2.17], "O12–Ir(s)": [2.01, 2.08]}, "own_bonds_Å": {"C1–C3": 1.42, "C3–C5": 1.47, "C5–C7": 1.43, "C7–C8": 1.46, "C8–C9": 1.44, "C9–O11": 1.27, "H2–O12": 1.18}, "bader_charge_e": -1.4, "bader_charges_e": {"C1": -0.4, "C3": -0.05, "C5": -0.07, "C7": -0.19, "C8": -0.22, "C9": 0.81, "O11": -1.03, "O12": -0.85}, "work_function_eV": {"clean": 5.53, "with_it": 4.78}, "d_band_centre_of_the_bonded_atoms_when_clean_eV": -2.13, "largest_move_of_a_slab_atom_Å": 0.12, "wavenumbers_cm-1": "1262i 131 197 248 262 271 293 303 333 353 366 397 457 492 520 547 588 668 747 797 867 871 922 1000 1143 1161 1221 1244 1284 1304 1352 1398 1427 2945 3009 3023", "structure_Å": "C1 0.00 0.00 0.65; H2 -1.01 0.97 0.91; C3 0.47 -0.94 1.60; H4 -0.04 -0.94 2.57; C5 1.67 -1.78 1.59; H6 1.94 -2.21 2.57; C7 2.64 -1.89 0.54; C8 4.06 -2.22 0.50; C9 4.95 -2.66 1.54; H10 4.57 -2.88 2.55; O11 6.20 -2.80 1.37; O12 -1.99 1.59 0.70; Ir(s) 0.31 0.36 -1.30; Ir(s) -1.21 -1.54 0.06; Ir(s) 0.95 -3.24 0.09; Ir(s) 2.35 -1.37 -1.40; Ir(s) 4.49 -3.13 -1.38; Ir(s) 4.86 -0.55 -0.63; Ir(s) 6.95 -2.30 -0.61; Ir(s) -1.81 2.08 -1.30; Ir(s) -3.34 0.26 0.01"}}, "run_times": ["a search for a fragment's poses with the learned potential PET-MAD (83 atoms): 651 s on 16 vCPUs (AMD EPYC).", "a search for a step's saddles with the learned potential PET-MAD (84 atoms): 2,661 s on 16 vCPUs (Intel Xeon).", "rev-vdW-DF2 search for a saddle and its ends in our DFT code, with the learned potential PET-MAD choosing the steps (84 atoms): 1,300 s on 16 vCPUs (Intel Xeon).", "rev-vdW-DF2 relaxation of a slab in our DFT code (72 atoms): 37 s on 16 vCPUs (AMD EPYC).", "rev-vdW-DF2 single point on a slab in our DFT code, with a search for lower electronic states, 3 runs (72 to 84 atoms): 23 to 523 s each on 16 vCPUs (AMD EPYC, Intel Xeon).", "r²SCAN+rVV10 single point on a slab in our DFT code, with a search for lower electronic states, 2 runs (72 to 84 atoms): 120 to 791 s each on 16 vCPUs (AMD EPYC, Intel Xeon).", "optB88-vdW single point on a slab in our DFT code, with a search for lower electronic states, 2 runs (72 to 84 atoms): 48 to 68 s each on 16 vCPUs (AMD EPYC).", "RPBE single point on a slab in our DFT code, with a search for lower electronic states, 2 runs (72 to 84 atoms): 37 to 38 s each on 16 vCPUs (AMD EPYC).", "searches for saddles and their ends with a learned potential, and not DFT (84 atoms): 23 s on one shared H100.", "rev-vdW-DF2 force constants of an adsorbate by finite differences in our DFT code, 2 runs (84 atoms): 667 to 2,872 s each on 16 vCPUs (AMD EPYC, Intel Xeon)."]}